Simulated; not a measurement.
{"material": "Ag(001) on PtCoO₂(11−20) (delafossite structure)", "family": "metal films on metallic oxides", "design": {"metal": "Ag(001)", "substrate": "PtCoO2(11-20)"}, "interface": "Ag(001) on PtCoO₂(11−20) (delafossite structure)", "metal_structure": "fcc", "model": "A clean film on a clean face, at 0 K. It is strained to a common cell with at least six of its atoms to a layer, and never to a smaller one or a multiple of that, even where the two lattices match, so it usually meets the face at many different sites. The work of adhesion is the work to part them, or twice the metal's surface energy if that is less. The contact angle follows from it by the Young–Dupré equation.", "method": "r²SCAN+rVV10 with PAW at 450 eV, in the DFT code. The learned potential PET-MAD searched for the face's reconstruction and the film's placing, and DFT relaxed the lowest that it found, with the ceramic's lower half held and the film's outer layers rigid. There is no dipole correction. Each material's crystal and surface energy, and an insulator's band edges, were calculated once beforehand, and aren't among this design's timed runs.", "check_against_measurements": {"summary": "No measurement of wetting was found for these crystals, so the values are unchecked. On insulating oxides and halides, the same method's changes were 0.73 J/m² off, against 0.84 for predicting none.", "properties": {}}, "caution": "Some of these results are doubtful; see the notes after them.", "work_of_adhesion_J_per_m2": 1.82, "work_to_part_J_per_m2": 1.82, "work_to_part_before_sides_relax_J_per_m2": 1.95, "work_to_part_by_PET_MAD_J_per_m2": 1.36, "given_back_as_sides_relax_J_per_m2": {"film": 0.04, "ceramic": 0.08}, "contact_angle_degrees": 66, "metal_surface_energy_J_per_m2": 1.29, "ceramic_surface_energy_mean_of_both_faces_J_per_m2": 2.42, "first_layer_above_highest_ceramic_atom_angstrom": 2.05, "first_layer_to_nearest_ceramic_atom": {"Ag–Co": {"least_angstrom": 2.61, "mean_angstrom": 2.89, "film_atoms": 10, "film_atoms_near_the_least": 7, "near_means_within_angstrom": 0.35}, "Ag–Pt": {"least_angstrom": 2.76, "mean_angstrom": 2.98, "film_atoms": 10, "film_atoms_near_the_least": 8, "near_means_within_angstrom": 0.35}, "Ag–O": {"least_angstrom": 2.31, "mean_angstrom": 2.59, "film_atoms": 10, "film_atoms_near_the_least": 7, "near_means_within_angstrom": 0.35}}, "in_the_top_angstrom_of_a_cell_of_the_bare_face": "2 O, 1 Co and 1 Pt", "area_angstrom2": 86.5, "film_principal_strains": [0.0499, -0.008], "angle_as_laid_between_film_shortest_in_plane_bond_and_face_shortest_repeat_degrees": 0.0, "k_mesh": [4, 2, 1], "crystals": ["PtCoO₂ is indexed in R-3m, with a = 2.811 Å, c = 17.763 Å, as DFT relaxed it. It started from the Materials Project's entry mp-19210, which PET-MAD relaxed first."], "structure_relaxed_by_PET_MAD": {"cell_angstrom": [[3.246, 5.921, 0.0], [-11.362, 5.921, 0.0], [0.0, 0.0, 26.203]], "elements": ["Co", "Co", "Co", "Pt", "Pt", "Pt", "O", "O", "O", "O", "O", "O", "Co", "Co", "Co", "Pt", "Pt", "Pt", "O", "O", "O", "O", "O", "O", "Co", "Co", "Co", "Pt", "Pt", "Pt", "O", "O", "O", "O", "O", "O", "Co", "Co", "Co", "Pt", "Pt", "Pt", "O", "O", "O", "O", "O", "O", "Co", "Co", "Co", "Pt", "Pt", "Pt", "O", "O", "O", "O", "O", "O", "Co", "Co", "Co", "Pt", "Pt", "Pt", "O", "O", "O", "O", "O", "O", "Ag", "Ag", "Ag", "Ag", "Ag", "Ag", "Ag", "Ag", "Ag", "Ag", "Ag", "Ag", "Ag", "Ag", "Ag", "Ag", "Ag", "Ag", "Ag", "Ag", "Ag", "Ag", "Ag", "Ag", "Ag", "Ag", "Ag", "Ag", "Ag", "Ag", "Ag", "Ag", "Ag", "Ag", "Ag", "Ag", "Ag", "Ag", "Ag", "Ag"], "positions_angstrom": [[-7.302, 8.886, 5.564], [-0.81, 2.964, 5.564], [-5.679, 2.964, 5.564], [-4.056, 5.925, 5.669], [-8.925, 5.925, 5.669], [0.814, 5.925, 5.669], [-5.74, 9.876, 5.501], [0.752, 3.955, 5.501], [-4.117, 3.955, 5.501], [-3.996, 7.896, 5.5], [-8.865, 7.896, 5.5], [-2.372, 1.975, 5.5], [-4.868, 8.884, 6.836], [1.624, 2.963, 6.836], [-3.245, 2.963, 6.836], [-6.491, 5.923, 6.892], [-11.36, 5.923, 6.892], [-1.622, 5.923, 6.892], [-6.506, 3.935, 6.9], [-8.13, 9.856, 6.9], [-1.637, 3.935, 6.9], [-6.477, 7.911, 6.898], [0.016, 1.99, 6.898], [-1.607, 7.911, 6.898], [-7.304, 8.882, 8.314], [-0.812, 2.96, 8.314], [-5.681, 2.96, 8.314], [-4.058, 5.921, 8.314], [-8.927, 5.921, 8.314], [0.812, 5.921, 8.314], [-5.681, 9.848, 8.314], [0.812, 3.927, 8.314], [-4.058, 3.927, 8.314], [-4.058, 7.915, 8.314], [-8.927, 7.915, 8.314], [-2.435, 1.994, 8.314], [-4.869, 8.881, 9.724], [1.625, 2.957, 9.722], [-3.247, 2.961, 9.721], [-6.494, 5.92, 9.726], [-0.004, -0.002, 9.702], [-1.622, 5.92, 9.694], [-6.49, 3.917, 9.726], [-8.113, 9.837, 9.719], [-1.62, 3.918, 9.715], [-6.493, 7.924, 9.724], [-0.002, 2.002, 9.715], [-1.625, 7.925, 9.714], [-7.304, 8.88, 11.169], [-0.811, 2.959, 11.164], [-5.679, 2.959, 11.168], [-4.06, 5.92, 11.107], [-8.926, 5.918, 11.107], [0.81, 5.92, 11.111], [-5.697, 9.854, 11.14], [0.803, 3.927, 11.146], [-4.076, 3.936, 11.132], [-4.039, 7.907, 11.137], [-8.903, 7.9, 11.127], [-2.423, 1.99, 11.139], [-4.867, 8.876, 12.535], [1.622, 2.947, 12.549], [-3.244, 2.957, 12.555], [-6.486, 5.92, 12.499], [-0.035, 0.003, 12.426], [-1.607, 5.915, 12.404], [-6.508, 3.92, 12.53], [-8.167, 9.855, 12.493], [-1.664, 3.938, 12.479], [-6.467, 7.919, 12.526], [0.034, 1.981, 12.486], [-1.573, 7.899, 12.484], [-7.435, 13.325, 14.741], [-7.578, 10.36, 14.703], [-4.623, 13.331, 14.519], [-10.36, 13.204, 14.461], [-7.322, 16.316, 14.543], [-13.071, 16.241, 14.471], [-13.325, 13.287, 14.729], [-10.248, 16.232, 14.736], [-16.116, 16.361, 14.642], [-12.927, 19.111, 14.608], [-5.91, 14.803, 16.601], [-6.071, 11.836, 16.664], [-6.222, 8.83, 16.597], [-8.846, 14.776, 16.652], [-9.021, 11.832, 16.635], [-11.614, 17.717, 16.656], [-11.764, 14.754, 16.586], [-11.909, 11.808, 16.641], [-14.518, 17.74, 16.595], [-14.701, 14.807, 16.6], [-7.46, 13.298, 18.665], [-7.622, 10.338, 18.665], [-4.538, 13.298, 18.665], [-10.381, 13.298, 18.665], [-7.298, 16.259, 18.665], [-13.141, 16.259, 18.665], [-13.303, 13.298, 18.665], [-10.219, 16.259, 18.665], [-16.062, 16.259, 18.665], [-12.978, 19.219, 18.665], [-5.918, 14.778, 20.703], [-6.08, 11.818, 20.703], [-6.242, 8.857, 20.703], [-8.839, 14.778, 20.703], [-9.002, 11.818, 20.703], [-11.599, 17.739, 20.703], [-11.761, 14.778, 20.703], [-11.923, 11.818, 20.703], [-14.52, 17.739, 20.703], [-14.683, 14.778, 20.703]]}, "structure_relaxed_by_DFT": {"cell_angstrom": [[3.246, 5.921, 0.0], [-11.362, 5.921, 0.0], [0.0, 0.0, 26.203]], "elements": ["Co", "Co", "Co", "Pt", "Pt", "Pt", "O", "O", "O", "O", "O", "O", "Co", "Co", "Co", "Pt", "Pt", "Pt", "O", "O", "O", "O", "O", "O", "Co", "Co", "Co", "Pt", "Pt", "Pt", "O", "O", "O", "O", "O", "O", "Co", "Co", "Co", "Pt", "Pt", "Pt", "O", "O", "O", "O", "O", "O", "Co", "Co", "Co", "Pt", "Pt", "Pt", "O", "O", "O", "O", "O", "O", "Co", "Co", "Co", "Pt", "Pt", "Pt", "O", "O", "O", "O", "O", "O", "Ag", "Ag", "Ag", "Ag", "Ag", "Ag", "Ag", "Ag", "Ag", "Ag", "Ag", "Ag", "Ag", "Ag", "Ag", "Ag", "Ag", "Ag", "Ag", "Ag", "Ag", "Ag", "Ag", "Ag", "Ag", "Ag", "Ag", "Ag", "Ag", "Ag", "Ag", "Ag", "Ag", "Ag", "Ag", "Ag", "Ag", "Ag", "Ag", "Ag"], "positions_angstrom": [[-7.302, 8.886, 5.564], [-0.81, 2.964, 5.564], [-5.679, 2.964, 5.564], [-4.056, 5.925, 5.669], [-8.925, 5.925, 5.669], [0.814, 5.925, 5.669], [-5.74, 9.876, 5.501], [0.752, 3.955, 5.501], [-4.117, 3.955, 5.501], [-3.996, 7.896, 5.5], [-8.865, 7.896, 5.5], [-2.372, 1.975, 5.5], [-4.868, 8.884, 6.836], [1.624, 2.963, 6.836], [-3.245, 2.963, 6.836], [-6.491, 5.923, 6.892], [-11.36, 5.923, 6.892], [-1.622, 5.923, 6.892], [-6.506, 3.935, 6.9], [-8.13, 9.856, 6.9], [-1.637, 3.935, 6.9], [-6.477, 7.911, 6.898], [0.016, 1.99, 6.898], [-1.607, 7.911, 6.898], [-7.304, 8.882, 8.314], [-0.812, 2.96, 8.314], [-5.681, 2.96, 8.314], [-4.058, 5.921, 8.314], [-8.927, 5.921, 8.314], [0.812, 5.921, 8.314], [-5.681, 9.848, 8.314], [0.812, 3.927, 8.314], [-4.058, 3.927, 8.314], [-4.058, 7.915, 8.314], [-8.927, 7.915, 8.314], [-2.435, 1.994, 8.314], [-4.87, 8.881, 9.717], [1.625, 2.958, 9.714], [-3.248, 2.961, 9.713], [-6.493, 5.921, 9.706], [0.0, -0.002, 9.684], [-1.624, 5.921, 9.677], [-6.495, 3.926, 9.716], [-8.116, 9.845, 9.711], [-1.626, 3.926, 9.704], [-6.491, 7.916, 9.716], [0.003, 1.993, 9.706], [-1.623, 7.916, 9.707], [-7.305, 8.879, 11.158], [-0.812, 2.958, 11.148], [-5.68, 2.96, 11.156], [-4.062, 5.922, 11.115], [-8.924, 5.917, 11.117], [0.812, 5.919, 11.115], [-5.691, 9.853, 11.125], [0.807, 3.926, 11.125], [-4.07, 3.936, 11.114], [-4.049, 7.91, 11.124], [-8.914, 7.902, 11.114], [-2.431, 1.99, 11.121], [-4.868, 8.881, 12.517], [1.619, 2.939, 12.523], [-3.244, 2.971, 12.525], [-6.483, 5.918, 12.462], [-0.036, 0.0, 12.389], [-1.6, 5.917, 12.367], [-6.504, 3.913, 12.519], [-8.164, 9.846, 12.486], [-1.653, 3.934, 12.466], [-6.473, 7.925, 12.518], [0.02, 1.986, 12.476], [-1.576, 7.908, 12.476], [-7.425, 13.32, 14.686], [-7.564, 10.352, 14.661], [-4.61, 13.326, 14.481], [-10.367, 13.22, 14.441], [-7.315, 16.337, 14.498], [-13.085, 16.25, 14.441], [-13.34, 13.298, 14.684], [-10.248, 16.238, 14.69], [-16.097, 16.362, 14.61], [-12.94, 19.112, 14.574], [-5.913, 14.805, 16.525], [-6.066, 11.842, 16.588], [-6.217, 8.835, 16.529], [-8.84, 14.78, 16.572], [-9.017, 11.831, 16.559], [-11.616, 17.721, 16.581], [-11.762, 14.764, 16.515], [-11.908, 11.819, 16.565], [-14.516, 17.744, 16.54], [-14.705, 14.804, 16.538], [-7.46, 13.302, 18.537], [-7.622, 10.341, 18.537], [-4.538, 13.302, 18.537], [-10.381, 13.302, 18.537], [-7.297, 16.262, 18.537], [-13.141, 16.262, 18.537], [-13.303, 13.302, 18.537], [-10.219, 16.262, 18.537], [-16.062, 16.262, 18.537], [-12.978, 19.223, 18.537], [-5.918, 14.782, 20.574], [-6.08, 11.821, 20.574], [-6.242, 8.861, 20.574], [-8.839, 14.782, 20.574], [-9.002, 11.821, 20.574], [-11.599, 17.742, 20.574], [-11.761, 14.782, 20.574], [-11.923, 11.821, 20.574], [-14.52, 17.742, 20.574], [-14.683, 14.782, 20.574]]}, "notes_on_the_results": {"known_limit": "There is no Hubbard U, and no spin unless the metal is a magnet, so the oxide's metal ions at the cut face may be poorly described. "}, "run_times": ["search of a film's placings with PET-MAD (112 atoms): 76 s on 16 vCPUs (AMD EPYC).", "r²SCAN+rVV10 relaxation of a slab, 5 runs (40 to 112 atoms): 58 to 265 s each on 16 vCPUs (AMD EPYC, Intel Xeon)."]}